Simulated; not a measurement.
{"formula": "OsSbTe", "space_group": "P2_1/c", "property": "electric field gradients and quadrupole couplings", "method": {"name": "r²SCAN", "program": "dft", "known_error": "These runs use's own PAW data, which differ from the ground state's."}, "notes": ["The gradients are for atoms at rest. Vzz is the tensor's principal value of largest size. A coupling is the size of eQVzz/h, for the isotope's tabulated quadrupole moment Q (Stone, IAEA, INDC(NDS)-0833, 2021).", "Spin–orbit coupling is left out, which can move the gradients at and beside Os, Sb and Te. In our tests it moved some heavy elements' by next to nothing, and Bi's in Bi₂Se₃ by over half.", "We haven't compared a gradient at Os with measurement, so the known error doesn't cover it."], "caution": "Some of these results are doubtful; see the notes after them.", "structure": {"cell": {"a": 6.663, "b": 6.564, "c": 6.734, "beta": 113.63}, "sites": [["Os", "4e", 0.2238, 0.0009, 0.2051], ["Sb", "4e", 0.3598, 0.1391, 0.6154], ["Te", "4e", 0.1534, 0.6345, 0.318]], "relaxed_in": "r²SCAN", "starting_structure": "a calculated one from the Materials Project"}, "values": {"sites": {"Os": {"Vzz_1e21_V_per_m2": -13.5, "asymmetry": 0.47, "Vzz_axis": "along its bonds to Sb and Te", "isotope": "189Os", "quadrupole_coupling_size_MHz": 281, "highest_NQR_line_MHz": 146}, "Sb": {"Vzz_1e21_V_per_m2": 33.1, "asymmetry": 0.26, "isotope": "121Sb", "quadrupole_coupling_size_MHz": 434, "highest_NQR_line_MHz": 129}, "Te": {"Vzz_1e21_V_per_m2": -11.7, "asymmetry": 0.92}}}, "ground_state": {"method": "r²SCAN", "program": "dft", "energy_above_hull_meV_per_atom": 0, "magnetic_order": "none"}, "notes_on_the_results": {"notes": ["By Löwdin's projections in the DFT code, Os's d orbitals hold 7.34 electrons, and dxy + dx²−y² − (dxz + dyz)/2 − dz² is −0.21, with z along the axis of Vzz. These counts move charge from anions to cations, so they compare only between sites with like neighbours, and to about 0.03 electron. A positive imbalance makes Vzz more positive, but uneven p orbitals, which aren't counted, often outweigh it.", "Where the asymmetry is near 1, Vzz's sign and axis say little.", "The remaining notes are on the crystal's structure and ground state.", "Without spin–orbit coupling, a narrow gap in r²SCAN of a compound of Sb, Te, Hg or Tl can be too wide as well as too narrow."]}, "run_times": {"this_property": ["r²SCAN single point with electric field gradients (12 atoms, 150 k-points): 22 s on 4 vCPUs (Intel Xeon).", "r²SCAN single point (12 atoms, 150 k-points): 36 s on 4 vCPUs (AMD EPYC).", "Together these used 3.9 vCPU-minutes."]}}